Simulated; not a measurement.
{"formula": "Ti2Ni2Ga", "space_group": "Immm", "property": "orbital make-up of the electronic states", "method": {"name": "r²SCAN, with Löwdin's projections of the states", "program": "our DFT code", "known_error": "In our tests on 61 crystals, our DFT code and VASP agreed within 0.05 eV on a centre and 1 point on a share nine times in ten, but another choice of orbitals often changes a share by 10 to 60% of itself, and typically moves a centre by 0.1 eV, or by 0.3 for an early metal's d and 0.7 for a metal's p."}, "notes": ["Our DFT code projects the states on free atoms' orbitals, made orthogonal by Löwdin's method, and our own script averages over energy, so counts and shares are approximate.", "A shell's centre is the mean energy of the middle 80% of its filled states, over all its element's atoms, and its marks are the means around their 10% and 90% points. Its count includes its share of the bonds, so a formally empty shell has one too.", "Energies are from the Fermi level, and states are counted down to −12 eV, or −17 for Ti 3d, Ga 4s and Ga 4p. A shell may have gaps between its marks, so its centre is a mean and needn't be a level. Weight in a distant band can pull a mark far out, and the centre too.", "Densities of states are of both spins, and are converged to about 5%, except beside narrow peaks and in dips. Those at the Fermi level are averaged over about 0.1 eV, so beside a steep edge they take in its tail.", "The rest of the states lies in shells that aren't named, such as most elements' outer s, or in no orbital, as between the atoms. Most metals' empty p shells aren't projected on, so their neighbours' counts and shares take in part of that weight."], "values": {"filled_shells": {"Ti 3d": {"electrons_per_atom": 2.9, "centre_eV": -1.94, "lower_mark_eV": -4.4, "upper_mark_eV": -0.2}, "Ni 3d": {"electrons_per_atom": 8.8, "centre_eV": -2.67, "lower_mark_eV": -3.8, "upper_mark_eV": -1.4}, "Ga 4s": {"electrons_per_atom": 1.3, "centre_eV": -7.53, "lower_mark_eV": -9.0, "upper_mark_eV": -3.3}, "Ga 4p": {"electrons_per_atom": 2.8, "centre_eV": -3.34, "lower_mark_eV": -5.7, "upper_mark_eV": -0.6}}, "states_at_the_fermi_level_per_eV_per_atom": 0.83, "mean_states_per_eV_per_atom_in_ranges_from_the_fermi_level": {"−1.5 to 0 eV": 0.76, "−0.3 to 0 eV": 0.97, "0 to 0.3 eV": 0.93, "0 to 1.5 eV": 0.97}, "shares_at_the_fermi_level_percent": {"Ti 3d": 62, "Ni 3d": 23, "Ga 4p": 8, "the rest": 6}, "states_at_the_fermi_level_per_eV_per_atom_of_its_element": {"Ti 3d": 1.29, "Ni 3d": 0.48, "Ga 4s": 0.018, "Ga 4p": 0.34}}, "structure": {"cell": {"a": 3.964, "b": 4.914, "c": 7.093}, "sites": [["Ti", "4i", 0, 0, 0.2968], ["Ni", "4g", 0, 0.2678, 0], ["Ga", "2b", 0, 0.5, 0.5]], "relaxed_in": "r²SCAN", "starting_structure": "a calculated one from the Alexandria database"}, "ground_state": {"method": "r²SCAN", "program": "our DFT code", "energy_above_hull_meV_per_atom": 75, "magnetic_order": "none"}, "notes_on_the_results": {"notes": ["Within 1.5 eV of the Fermi level the density of states, per eV and atom and averaged over about 0.1 eV, is highest (1.39) at +0.60 eV. It stays above half of that from −0.42 to +1.03 eV. Within 1.5 eV of the Fermi level it is lowest (0.62) at −1.05 eV.", "The remaining notes are on the crystal's structure and ground state.", "The crystal lies 75 meV per atom above another structure of this formula, one built by analogy with a form of Ti₂Ni₂In, in space group P4_2/mnm."]}, "run_times": {"this_property": ["Our DFT code, r²SCAN single point with density of states (5 atoms, 12×12×12 k-mesh, 21×21×21 k-mesh for the density of states): 29 s on 16 vCPUs (Intel Xeon)."]}}